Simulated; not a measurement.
{"formula": "Mo3Rh2Ir3", "space_group": "Immm", "property": "relaxed structure and formation energy", "method": {"name": "r²SCAN", "program": "dft", "known_error": "On alloys and other crystals with few anions or none in our tests, it missed measured formation enthalpies by 0.05 eV per atom and volumes by 1.5% on average. Its competing phases and elements may have used any of our builds. Put on one zero, their energies agreed within 0.13 meV per atom in nine of ten, but about one magnetic run in fifty ended in another state."}, "notes": ["A learned potential took the relaxation's first steps, and DFT finished it. No distortion of lower symmetry was looked for, except any that an order of spins or orbitals brings, so the crystal may be unstable against one.", "The values with spin–orbit coupling rest on a further run, with no atom moved. All the others leave it out.", "The hull is built from a list of measured and predicted phases of these elements, in the same method. Most of those were relaxed by a learned potential and then loosely by DFT, which in a few left the potential's cell as it was.", "In our tests the cohesive energies of 22 transition metals missed by 0.4 eV per atom on average, and a compound carries its elements' errors in proportion.", "The states at the Fermi level are averaged over about 0.1 eV.", "A label such as Mo1 counts that element's sites, in the structure's order.", "The formation energy is relative to bcc Mo, fcc Rh and fcc Ir.", "Our list of phases has no other structure of this formula, so none was compared."], "values": {"formation_energy_eV_per_atom": -0.26, "energy_above_hull_meV_per_atom": 63, "cohesive_energy_eV_per_atom": 6.4, "band_gap_eV": 0.0, "states_at_fermi_level_per_eV_per_atom": 0.68, "unenhanced_sommerfeld_coefficient_mJ_per_K2_per_mol_of_atoms": 1.61, "density_g_per_cm3": 15.33, "volume_Å3_per_atom": 14.49, "magnetic_order": "none", "formation_energy_with_spin_orbit_eV_per_atom": -0.259, "band_gap_with_spin_orbit_eV": 0.0, "states_at_fermi_level_with_spin_orbit_per_eV_per_atom": 0.69, "dimensions_of_bonding": 3, "is_polar": false, "nearest_neighbours_Å": {"Mo–Rh": 2.7, "Mo–Ir": 2.72, "Ir–Ir": 2.73}, "neighbours": {"Mo1": "8 Ir (4 at 2.72 and 4 at 2.74 Å) and 4 Mo at 2.76 Å [cuboctahedron]", "Mo2": "4 Rh (2 at 2.70 and 2 at 2.73 Å), 6 Ir (4 at 2.74 and 2 at 2.76 Å) and 2 Mo at 2.76 Å [cuboctahedron]", "Rh": "4 Mo (2 at 2.70 and 2 at 2.73 Å), 4 Ir (2 at 2.73 and 2 at 2.76 Å) and 4 Rh at 2.74 Å [cuboctahedron]", "Ir1": "4 Ir at 2.73 Å and 8 Mo (4 at 2.74 and 4 at 2.76 Å) [cuboctahedron]", "Ir2": "6 Mo (2 at 2.72 and 4 at 2.74 Å), 2 Ir at 2.73 Å and 4 Rh (2 at 2.73 and 2 at 2.76 Å) [cuboctahedron]"}, "lowest_mixture_of_other_formulas": [{"formula": "MoIr", "space_group": "Pmma", "share_of_atoms": 0.5, "formation_energy_eV_per_atom": -0.34, "structure_is_from": "the Materials Project"}, {"formula": "MoRh2Ir", "space_group": "Ama2", "share_of_atoms": 0.5, "formation_energy_eV_per_atom": -0.305, "structure_is_from": "OQMD"}], "energy_above_that_mixture_meV_per_atom": 63}, "structure": {"cell": {"a": 3.867, "b": 3.874, "c": 15.474}, "sites": [["Mo", "2a", 0, 0, 0], ["Mo", "4j", 0.5, 0, 0.3728], ["Rh", "4i", 0, 0, 0.2514], ["Ir", "2c", 0.5, 0.5, 0], ["Ir", "4j", 0.5, 0, 0.124]], "relaxed_in": "r²SCAN", "before_relaxation": {"source": "a calculated one from the Alexandria database", "space_group": "Immm", "cell": {"a": 3.899, "b": 3.903, "c": 15.589}, "sites": [["Mo", "2a", 0, 0, 0], ["Mo", "4j", 0.5, 0, 0.3733], ["Rh", "4i", 0, 0, 0.2515], ["Ir", "2c", 0.5, 0.5, 0], ["Ir", "4j", 0.5, 0, 0.1238]]}}, "notes_on_the_results": {"notes": ["No lower state came from starting with parallel or opposed spins."]}, "run_times": {"relaxation_and_ground_state": ["The learned potential PET-MAD, first guess at the structure, which DFT may not use (8 atoms): 18 s on 4 vCPUs (Intel Xeon).", "r²SCAN single point, 19 runs (8 atoms): from 9 s (400 k-points, light settings) to 31 s (320 k-points, spin-polarised, light settings) on 4 vCPUs, summing to 5.1 min.", "r²SCAN single point, 4 runs (16 atoms, spin-polarised, light settings): from 12 s (160 k-points) to 18 s (200 k-points) on 16 vCPUs (AMD EPYC), summing to 62 s.", "r²SCAN relaxation, 2 runs (8 atoms): 7 s (320 k-points, 6 steps) and 13 s (800 k-points, 3 steps) on 16 vCPUs (AMD EPYC).", "r²SCAN single point with band energies (8 atoms, 392 k-points, bands at 296 k-points): 10 s on 16 vCPUs (AMD EPYC).", "r²SCAN single point with density of states (8 atoms, 243 k-points, 1,944-point k-mesh for the density of states): 9 s on 16 vCPUs (AMD EPYC).", "r²SCAN+SOC single point with density of states (8 atoms, 243 k-points, 1,944-point k-mesh for the density of states): 24 s on 16 vCPUs (AMD EPYC).", "Together these used 55 vCPU-minutes."]}}